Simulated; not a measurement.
{"formula": "Ba2PuSbO6", "space_group": "I4/m", "property": "effective masses", "method": {"name": "r²SCAN without spin–orbit coupling or phonons, as the bare bands' conductivity masses, averaged over each edge's carriers at 300 K", "program": "The DFT code and BoltzTraP2 26.3.1"}, "notes": ["A carrier's mass is the harmonic mean over directions.", "The distance to the next band is the least at one k-point, among the states within 0.1 eV of the edge.", "A density-of-states mass is that of one band with both spins which would hold as many carriers.", "The moments are held in their order, which a real crystal may have lost at 300 K. Another order, even of nearly the same energy, can halve or double a heavy mass.", "Values are capped at 50 mₑ. A heavier mass is only rough, and the interpolation's noise can make it far too light.", "In reality an actinide's 5f bands are much changed by spin–orbit coupling and by correlation, which are left out, so the figures for any edge that is made of them are only a rough guide.", "Coordinates of k are in the reciprocal axes of the conventional cell.", "The remaining notes are on the crystal's structure and ground state.", "A partly filled 5f shell has several states in r²SCAN, and a calculation can end in one that is up to 0.1 eV per atom above the lowest, with another gap and another ranking of the magnetic orders. An order of the 5f electrons can distort a crystal far more here than it really does: in our tests it strained a cubic one by 3.5%.", "r²SCAN puts the filled 5f levels of plutonium too high and the empty ones too low, so the real gap may be much wider than r²SCAN's, as it was by 1.5 to 2 eV in our tests of three dioxides.", "With spin–orbit coupling a gap in r²SCAN is usually too narrow, so it needn't be nearer the real one than the gap without.", "r²SCAN can choose the wrong magnetic order, or give one to a crystal that really has none."], "caution": "Some of these results are doubtful; see the notes after them.", "structure": {"cell": {"a": 6.036, "c": 8.636}, "sites": [["Ba", "4d", 0, 0.5, 0.25], ["Pu", "2a", 0, 0, 0], ["Sb", "2b", 0, 0, 0.5], ["O", "4e", 0, 0, 0.2684], ["O", "8h", 0.2319, 0.3048, 0]], "relaxed_in": "r²SCAN", "starting_structure": "a calculated one from the Open Quantum Materials Database"}, "values": {"electron_mass_mₑ": 2.3, "electron_masses_by_direction_mₑ": {"in the ab plane": 5.7, "along c": 1.0}, "electron_density_of_states_mass_mₑ": 5.8, "effective_density_of_conduction_states_at_300_K_per_cm3": 3.5e+20, "conduction_bottom_at": "near k = (0.4, 0.02, 0)", "distance_to_the_next_conduction_band_of_its_spin_eV": 0.22, "distance_to_the_conduction_bottom_of_the_other_spin_eV": 0.47, "hole_mass_mₑ": "over 50", "hole_masses_by_direction_mₑ": {"in the ab plane": "over 50", "along c": "over 50"}, "hole_density_of_states_mass_mₑ": 38, "effective_density_of_valence_states_at_300_K_per_cm3": 5.8e+21, "valence_top_at": "Γ", "distance_to_the_next_valence_band_of_its_spin_eV": 0.05, "distance_to_the_valence_top_of_the_other_spin_eV": "over 3"}, "ground_state": {"method": "r²SCAN", "program": "dft", "energy_above_hull_meV_per_atom": 19, "magnetic_order": "ferromagnetic", "kind_of_order_is_decided_in_this_method": false}, "notes_on_the_results": {"notes": ["The conduction band comes within 0.02 eV of its bottom at a point near k = (0.39, 0.08, 0) too.", "The valence band comes within 0.02 eV of its top at a point near k = (0.39, 0.08, 0) too.", "Holes, whose edge lies at Γ: 280 mₑ in the ab plane and 1100 along c, with a harmonic mean of 370. Their band comes within 0.02 eV of that edge at a point near k = (0.39, 0.08, 0), where the gap counts as direct. Their density-of-states mass, that of one band with both spins which would hold as many carriers as all their valleys do, is 37.8 mₑ. At the edge's own wavevector, the next band of its spin lies 0.10 eV lower. Among the states within 0.1 eV of the edge, that vertical distance falls to about 0.05 eV. The other spin's edge lies about 3.13 eV lower.", "HSE06 puts the conduction bottom at Γ, so the electrons' masses may differ from these.", "The gap of these bands, 1.07 eV, is well under HSE06's, 2.68, so their edges may be other states than the real ones, or have other shapes.", "The remaining notes are on the crystal's structure and ground state.", "The crystal's relaxation began in space group C2/m with 10 atoms in the primitive cell, and ended within 0.03 Å of the higher symmetry of space group I4/m.", "The ground state's moments on plutonium are the spins alone, without the orbital moments that spin–orbit coupling brings. The real moments on plutonium, and their order, may be quite different, or they may vanish.", "The magnetic order is undecided, since an order that lay near or below parallel spins in rougher runs has no final run on this structure."], "on_the_method": {"known_error": "We have no test on magnets or on bands as narrow as its holes', whose masses depend strongly on the functional, and whose real carriers often hop as small polarons."}}, "run_times": {"this_property": ["r²SCAN single point with band energies, 6 runs (10 atoms, 6×6×6 k-mesh, spin-polarised): from 17 s (bands at 1 k-point) to 65 s (bands at 290 k-points) on 16 vCPUs, summing to 4.0 min.", "BoltzTraP2, band interpolation and Boltzmann transport (10 atoms, 8 bands, 693 irreducible k-points): 14 s on 4 vCPUs (Intel Xeon).", "Together these used 65 vCPU-minutes."]}}